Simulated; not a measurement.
{"formula": "CuMnCrS4", "space_group": "Imma", "property": "phonon spectrum", "method": {"name": "harmonic phonons by finite displacements in r²SCAN", "program": "The DFT code for the forces and phonopy 4.13 for the interpolation, with our own scripts for the force constants and sums", "known_error": "In our tests on crystals that r²SCAN makes magnetic metals, the highest optical frequency at Γ, without any longitudinal shift, was typically 4% from the measured one and at worst 19% (12 crystals), but it gave a stable ferromagnet (hcp Co) a large imaginary mode in two programs."}, "notes": ["The force constants are from frozen waves at 5 distinct wavevectors, on a superlattice that is at least 13 Å across.", "The electrons are smeared by 0.15 eV, which weakens any anomaly that comes from the Fermi surface.", "The sums over the modes are given whether or not the crystal survives to each temperature, and leave out anharmonicity, thermal expansion, the electrons' part and the spins' part.", "The k-points can move a metal's low modes far: in our tests a denser mesh raised one by half in one metal, and made a large imaginary one real in another.", "An instability that the Fermi surface causes between the calculated wavevectors could be missed, as could a weak one to a uniform strain.", "The Debye temperature is that of a Debye spectrum with the same mean frequency, and can lie far from the usual one, which rests on the sound waves.", "The dispersion's lines are in the reciprocal axes of the conventional cell, and run from Γ up to the wave that doubles the primitive cell. A point with * is interpolated, which is least sure for the lowest branches, and can make a real mode imaginary.", "Wavevectors q are in the reciprocal axes of the conventional cell.", "The remaining notes are on the crystal's structure and ground state.", "Without a U, r²SCAN can turn an insulating sulfide or selenide with moments into a metal, as r²SCAN did GaV₄S₈ in our tests, though most such metals had no gap in HSE06 either.", "r²SCAN can give a metal moments that are too large, or that the real one lacks, and can choose the wrong order."], "caution": "Some of these results are doubtful; see the notes after them.", "values": {"has_imaginary_modes": false, "highest_frequency_cm-1": 396, "optical_frequencies_at_gamma_cm-1": [120, 124, 126, 127, 130, 134, 135, 138, 138, 196, 201, 222, 225, 228, 231, 236, 237, 238, 255, 268, 278, 280, 285, 286, 293, 297, 302, 309, 314, 314, 322, 323, 332, 333, 365, 371, 380, 380, 389], "frequencies_at_zone_boundary_cm-1": {"q = (1/2, 0, 1/2)": [74, 74, 96, 97, 121, 126, 128, 130, 135, 166, 168, 172, 176, 177, 178, 215, 220, 242, 246, 255, 258, 260, 264, 272, 274, 285, 285, 290, 300, 308, 311, 312, 316, 319, 332, 339, 345, 353, 354, 367, 377, 396], "q = (0, 1/2, 1/2)": [74, 76, 98, 100, 118, 124, 126, 127, 129, 168, 170, 175, 176, 182, 184, 210, 219, 234, 239, 247, 249, 258, 267, 278, 283, 284, 289, 290, 291, 298, 306, 311, 319, 323, 328, 339, 345, 354, 360, 365, 380, 394], "q = (0, 0, 1)": [88, 93, 105, 111, 123, 127, 127, 130, 162, 166, 167, 170, 171, 174, 176, 186, 216, 232, 238, 254, 262, 264, 273, 276, 280, 287, 287, 291, 291, 301, 302, 310, 318, 322, 336, 343, 351, 356, 359, 366, 372, 373], "q = (1/2, 1/2, 0)": [90, 90, 108, 108, 123, 123, 130, 130, 164, 164, 166, 166, 175, 175, 180, 180, 228, 228, 242, 242, 268, 268, 275, 275, 277, 277, 293, 293, 297, 297, 304, 304, 321, 321, 336, 336, 356, 356, 366, 366, 371, 371]}, "dispersion_cm-1": {"(ζ, 0, 0)": {"ζ = 0": [0, 0, 0, 120, 124, 126, 127, 130, 134, 135, 138, 138, 196, 201, 222, 225, 228, 231, 236, 237, 238, 255, 268, 278, 280, 285, 286, 293, 297, 302, 309, 314, 314, 322, 323, 332, 333, 365, 371, 380, 380, 389], "ζ = 1/2*": [68, 78, 100, 115, 122, 124, 127, 133, 137, 140, 149, 170, 171, 191, 207, 209, 213, 241, 248, 251, 253, 255, 264, 276, 278, 287, 293, 297, 300, 302, 308, 311, 312, 318, 338, 339, 344, 347, 366, 368, 371, 390], "ζ = 1": [88, 93, 105, 111, 123, 127, 127, 130, 162, 166, 167, 170, 171, 174, 176, 186, 216, 232, 238, 254, 262, 264, 273, 276, 280, 287, 287, 291, 291, 301, 302, 310, 318, 322, 336, 343, 351, 356, 359, 366, 372, 373]}, "(0, ζ, 0)": {"ζ = 0": [0, 0, 0, 120, 124, 126, 127, 130, 134, 135, 138, 138, 196, 201, 222, 225, 228, 231, 236, 237, 238, 255, 268, 278, 280, 285, 286, 293, 297, 302, 309, 314, 314, 322, 323, 332, 333, 365, 371, 380, 380, 389], "ζ = 1/2*": [70, 77, 104, 113, 118, 119, 127, 131, 138, 143, 149, 172, 176, 192, 204, 211, 212, 234, 234, 240, 250, 262, 270, 279, 285, 285, 287, 292, 295, 298, 299, 309, 317, 324, 327, 339, 348, 356, 361, 367, 382, 385], "ζ = 1": [88, 93, 105, 111, 123, 127, 127, 130, 162, 166, 167, 170, 171, 174, 176, 186, 216, 232, 238, 254, 262, 264, 273, 276, 280, 287, 287, 291, 291, 301, 302, 310, 318, 322, 336, 343, 351, 356, 359, 366, 372, 373]}, "(0, 0, ζ)": {"ζ = 0": [0, 0, 0, 120, 124, 126, 127, 130, 134, 135, 138, 138, 196, 201, 222, 225, 228, 231, 236, 237, 238, 255, 268, 278, 280, 285, 286, 293, 297, 302, 309, 314, 314, 322, 323, 332, 333, 365, 371, 380, 380, 389], "ζ = 1/2*": [57, 59, 96, 117, 122, 123, 124, 130, 132, 144, 146, 153, 187, 194, 206, 215, 226, 232, 238, 248, 256, 256, 259, 273, 281, 285, 290, 295, 299, 299, 309, 311, 311, 323, 333, 334, 337, 361, 363, 376, 379, 386], "ζ = 1": [88, 93, 105, 111, 123, 127, 127, 130, 162, 166, 167, 170, 171, 174, 176, 186, 216, 232, 238, 254, 262, 264, 273, 276, 280, 287, 287, 291, 291, 301, 302, 310, 318, 322, 336, 343, 351, 356, 359, 366, 372, 373]}}, "density_of_states": {"bin_width_cm-1": 20, "percent_of_modes": [0, 0, 1, 2, 3, 5, 11, 4, 5, 5, 4, 4, 7, 8, 11, 9, 7, 6, 6, 3]}, "mean_frequency_cm-1": 240, "mean_frequency_by_element_cm-1": {"Cu": 141, "Mn": 221, "Cr": 237, "S": 271}, "debye_temperature_of_the_mean_frequency_K": 461, "widest_gap_cm-1": 0, "zero_point_energy_meV_per_atom": 44.7, "vibrational_free_energy_meV_per_atom": {"50 K": 45, "100 K": 43, "200 K": 31, "298 K": 9, "600 K": -97, "1000 K": -296}, "vibrational_entropy_J_per_K_mol_atoms": {"50 K": 1.4, "100 K": 6.1, "200 K": 16.7, "298 K": 25.0, "600 K": 41.3, "1000 K": 53.8}, "isochoric_heat_capacity_J_per_K_mol_atoms": {"50 K": 3.5, "100 K": 10.9, "200 K": 19.2, "298 K": 22.1, "600 K": 24.2, "1000 K": 24.7}, "isochoric_specific_heat_at_298_K_J_per_g_K": 0.517, "mean_on_site_force_constant_N_per_m": {"Cu": 86, "Mn": 180, "Cr": 196, "S": 151}, "rms_displacement_along_one_axis_at_298_K_Å": {"Cu": 0.093, "Mn": 0.075, "Cr": 0.074, "S": 0.079}, "rms_displacement_along_one_axis_at_0_K_Å": {"Cu": 0.046, "Mn": 0.041, "Cr": 0.041, "S": 0.048}, "rms_displacement_by_axis_at_298_K_Å": {"Cu": {"a": 0.089, "b": 0.096, "c": 0.092}, "Mn": {"a": 0.075, "b": 0.077, "c": 0.074}, "Cr": {"a": 0.076, "b": 0.072, "c": 0.075}, "S": {"a": 0.079, "b": 0.078, "c": 0.079}}}, "structure": {"cell": {"a": 6.982, "b": 6.958, "c": 9.808}, "sites": [["Cu", "4e", 0, 0.25, 0.6218], ["Mn", "4c", 0.25, 0.25, 0.25], ["Cr", "4a", 0, 0, 0], ["S", "8h", 0, 0.0161, 0.2442], ["S", "8i", 0.2339, 0.25, 0.0091]], "relaxed_in": "r²SCAN", "starting_structure": "a calculated one from the Alexandria database"}, "ground_state": {"method": "r²SCAN", "program": "dft", "energy_above_hull_meV_per_atom": 0, "magnetic_order": "ferromagnetic"}, "notes_on_the_results": {"notes": ["The zone's boundary is listed only where a wave doubles the cell. The softest mode there has 40% of its kinetic energy on S, 24% on Cr, 22% on Cu and 13% on Mn, and moves the atoms mostly along b.", "The spectrum has no gap wider than 6 cm⁻¹.", "It's calculated as a metal, without LO–TO splitting, so if the real crystal has a gap, the top of each band of modes may be too low.", "The forces are those of its calculated ferromagnetic order at 0 K."]}, "run_times": {"this_property": ["r²SCAN single point, 65 runs (spin-polarised): from 29 s (14 atoms, 384 k-points) to 6.8 min (28 atoms, 192 k-points) on 16 vCPUs (Intel Xeon), summing to 3.8 h.", "phonopy, phonon spectrum and thermal properties from given force constants (14 atoms): 1 s on 4 vCPUs (AMD EPYC).", "phonopy, phonon density of states from given force constants (14 atoms): 1 s on 4 vCPUs (AMD EPYC).", "phonopy, phonon dispersion from given force constants (14 atoms): 1 s on 4 vCPUs (AMD EPYC).", "Together these used 61 vCPU-hours."]}}